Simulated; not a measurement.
{"formula": "La2ScPt3Al4", "space_group": "P-4m2", "property": "relaxed structure and formation energy", "method": {"name": "r²SCAN", "program": "dft", "known_error": "On alloys and other crystals with few anions or none in our tests, it missed measured formation enthalpies by 0.05 eV per atom and volumes by 1.5% on average. Its competing phases and elements may have used any of our builds. Put on one zero, their energies agreed within 0.13 meV per atom in nine of ten, but about one magnetic run in fifty ended in another state."}, "notes": ["A learned potential took the relaxation's first steps, and DFT finished it. No distortion of lower symmetry was looked for, except any that an order of spins or orbitals brings, so the crystal may be unstable against one.", "The values with spin–orbit coupling rest on a further run, with no atom moved. All the others leave it out.", "The hull is built from a list of measured and predicted phases of these elements, in the same method. Most of those were relaxed by a learned potential and then loosely by DFT, which in a few left the potential's cell as it was.", "In our tests the cohesive energies of 22 transition metals missed by 0.4 eV per atom on average, and a compound carries its elements' errors in proportion.", "The states at the Fermi level are averaged over about 0.1 eV.", "A label such as Pt1 counts that element's sites, in the structure's order.", "The formation energy is relative to double hcp La, hcp Sc (ferromagnetic in r²SCAN, unlike the real metal; the moments lower that metal by about 40 meV per Sc atom), fcc Pt and fcc Al.", "Our list of phases has no other structure of this formula, so none was compared."], "values": {"formation_energy_eV_per_atom": -1.004, "energy_above_hull_meV_per_atom": 110, "cohesive_energy_eV_per_atom": 5.33, "band_gap_eV": 0.0, "states_at_fermi_level_per_eV_per_atom": 0.66, "unenhanced_sommerfeld_coefficient_mJ_per_K2_per_mol_of_atoms": 1.56, "density_g_per_cm3": 8.19, "volume_Å3_per_atom": 20.59, "magnetic_order": "none", "formation_energy_with_spin_orbit_eV_per_atom": -1.0, "band_gap_with_spin_orbit_eV": 0.0, "states_at_fermi_level_with_spin_orbit_per_eV_per_atom": 0.66, "dimensions_of_bonding": 3, "is_polar": false, "nearest_neighbours_Å": {"Pt–Al": 2.5, "Sc–Al": 2.76, "La–Al": 3.26}, "neighbours": {"La": "8 Al (4 at 3.26 and 4 at 3.41 Å), 6 Pt (4 at 3.29 and 2 at 3.65 Å) and 2 Sc at 3.65 Å", "Sc": "4 Al at 2.76 Å, 4 Pt at 3.03 Å and 4 La at 3.65 Å [distorted cuboctahedron]", "Pt1": "4 Al at 2.76 Å, 4 Sc at 3.03 Å and 4 La at 3.65 Å [distorted cuboctahedron]", "Pt2": "5 Al (1 at 2.50 and 4 at 2.55 Å) and 4 La at 3.29 Å", "Al1 and Al2": "4 Pt at 2.55 Å, 4 Al at 3.03 Å and 4 La at 3.41 Å [distorted cuboctahedron]", "Al3": "3 Pt (1 at 2.50 and 2 at 2.76 Å), 2 Sc at 2.76 Å and 4 La at 3.26 Å"}, "lowest_mixture_of_other_formulas": [{"formula": "LaPtAl2", "space_group": "Cmcm", "share_of_atoms": 0.4, "formation_energy_eV_per_atom": -1.019, "structure_is_by_analogy": true}, {"formula": "LaPtAl", "space_group": "Pnma", "share_of_atoms": 0.3, "formation_energy_eV_per_atom": -1.125, "structure_is_from": "the Materials Project"}, {"formula": "ScPtAl", "space_group": "Pnma", "share_of_atoms": 0.3, "formation_energy_eV_per_atom": -1.232, "structure_is_by_analogy": true}], "energy_above_that_mixture_meV_per_atom": 110}, "structure": {"cell": {"a": 4.282, "c": 11.23}, "sites": [["La", "2g", 0, 0.5, 0.2632], ["Sc", "1a", 0, 0, 0], ["Pt", "1b", 0.5, 0.5, 0], ["Pt", "2g", 0, 0.5, 0.6231], ["Al", "1c", 0.5, 0.5, 0.5], ["Al", "1d", 0, 0, 0.5], ["Al", "2g", 0, 0.5, 0.8452]], "relaxed_in": "r²SCAN", "before_relaxation": {"source": "a calculated one from the Alexandria database", "space_group": "P-4m2", "cell": {"a": 4.282, "c": 11.303}, "sites": [["La", "2g", 0, 0.5, 0.2639], ["Sc", "1a", 0, 0, 0], ["Pt", "1b", 0.5, 0.5, 0], ["Pt", "2g", 0, 0.5, 0.6241], ["Al", "1c", 0.5, 0.5, 0.5], ["Al", "1d", 0, 0, 0.5], ["Al", "2g", 0, 0.5, 0.846]]}}, "notes_on_the_results": {"notes": ["No lower state came from starting with parallel spins."]}, "run_times": {"relaxation_and_ground_state": ["The learned potential PET-MAD, first guess at the structure, which DFT may not use (10 atoms): 12 s on 4 vCPUs (AMD EPYC).", "r²SCAN single point, 5 runs (10 atoms): from 13 s (144 k-points, light settings) to 22 s (144 k-points, spin-polarised, light settings) on 4 vCPUs (AMD EPYC), summing to 85 s.", "r²SCAN relaxation (10 atoms, 196 k-points, 4 steps): 7 s on 16 vCPUs (AMD EPYC).", "r²SCAN single point with band energies (10 atoms, 256 k-points, bands at 121 k-points): 22 s on 16 vCPUs (AMD EPYC).", "r²SCAN single point with density of states (10 atoms, 147 k-points, 1,176-point k-mesh for the density of states): 10 s on 16 vCPUs (AMD EPYC).", "r²SCAN+SOC single point with density of states (10 atoms, 147 k-points, 1,176-point k-mesh for the density of states): 33 s on 16 vCPUs (Intel Xeon).", "Together these used 26 vCPU-minutes."]}}